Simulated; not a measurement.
{"material": "amorphous SiO₂/largely crystalline HfO₂ with an oxide layer of 75% Li and 25% Th", "family": "dipole layers between amorphous silica and largely crystalline hafnia", "design": {"dopant": "Th", "codopant": "Li", "share": 75}, "added_cations_1e14_per_cm2": {"Li": 5.44, "Th": 1.81}, "method": "Learned potentials made this structure. NEP89 quenched the two films, and PET-MAD relaxed them, and then, with every mass set to 25 u, melted the middle of the stack at 5000 K, held it at 3200 K for 4.5 ps, cooled it to 1400 K in 9 ps and then to 100 K, and relaxed it. r²SCAN at 500 eV (PAW, Γ point, dipole correction) then relaxed it for up to 12 steps, towards 0.12 eV/Å. Atoms tagged 0 stayed where the potentials put them, and those tagged 2 moved as one body. The undoped stacks' and crystalline oxides' values were calculated beforehand in the DFT code, with the same PAW files. A threshold shift is the vacuum step of a blank, which is the same stack with a layer of HfO₂, less this stack's.", "check_against_measurements": "This method missed its check: for six elements, differences between mean shifts were 0.32 V off, where 0.25 was allowed and predicting no change gives 0.44. That supports a large change's direction, and not its size. The other quantities are unchecked. No measured shift was compared for Li. No measured shift was compared for Th.", "limits": "There is no silicon channel, gate metal or fixed charge, and the layer was put at the interface by hand. The potentials have no explicit long-range electrostatics. PET-MAD's energies favour large dipoles more than r²SCAN's do, so it probably exaggerates differences between layers. The slab's free faces can set its gap. The melt's height is fixed by an assumed volume for each oxide, which the added thickness mostly repeats.", "note": "This is one small glass. Its step scatters from glass to glass by 0.6 to 1.2 V, depending on the layer, so only the mean of many is a prediction. A state's shares are as the DFT code divides it among the atoms, and another division would give other shares.", "zero_of_the_shifts": "The blank only adds HfO₂ to HfO₂, which should shift nothing, yet its vacuum step lies 0.26 ± 0.05 V from that of the stack with no layer, for an unknown cause. So the zero of these shifts is unsure by about that much, and those from the blank were mostly more negative than the measured ones.", "threshold_shift_of_all_cells_V": {"mean": -0.895, "standard_error": 0.072, "cells": 128, "mean_from_the_stack_with_no_layer": -0.631}, "r2SCAN": {"vacuum_step_hafnia_less_silica_eV": -0.002, "slab_gap_eV": 3.93, "highest_filled_state_shares": {"Si": 0.0, "O": 0.96, "Hf": 0.04, "Li": 0.0, "Th": 0.0}, "lowest_empty_state_shares": {"Si": 0.15, "O": 0.63, "Hf": 0.11, "Li": 0.08, "Th": 0.03}, "threshold_shift_V": -2.4, "largest_force_left_eV_per_angstrom": 0.08, "dopants": {"Li": {"effective_coordination_number": 2.93, "oxygen_bond_angstrom": 1.943, "share_of_its_oxygens_on_Si": 0.65, "share_of_its_oxygens_on_Hf": 0.53}, "Th": {"effective_coordination_number": 5.5, "oxygen_bond_angstrom": 2.321, "share_of_its_oxygens_on_Si": 0.33, "share_of_its_oxygens_on_Hf": 0.83}}, "Si_O_Si_bridges": 40, "oxygens_on_one_Si": 16, "O_O_bonds": 0}, "structure_from_the_learned_potentials": {"cell_angstrom": [10.5, 10.5, 28.0], "elements": "Si O O O O O Si Si Si O O Si O O O O Si O Si O O Si Si O O O Si O O Si O O Si Si O Si O Si O O Si Si Si O O O O O Si O O O O O O O O O Si O O O Si O Si O Si O O O Si O Hf Hf Hf O O O O O O O O O O O O Hf Hf Hf O O Hf Hf Hf O Hf Hf O Hf Hf O O O O O Hf O O O Hf Hf O Hf O O O Hf O Hf O O O O O O O O Hf O O O O O O Hf Hf Hf O Hf O O O O Li O Li Th Li O Li O Th Li O Li O O O", "tags": "111000101110100101011000000101000111100011001001010100101011011010010101222211222112211111121122212121211122111121112212211112222212212122211122111111111111111", "positions_angstrom": [[9.233, 5.894, 11.272], [8.842, 5.149, 9.891], [5.067, 9.928, 10.006], [1.648, 9.165, 5.644], [3.771, 7.743, 5.266], [7.476, 1.032, 5.907], [5.115, 1.696, 13.108], [8.667, 5.42, 8.32], [7.681, 3.336, 16.465], [2.599, 4.901, 11.999], [5.977, 3.912, 11.025], [5.131, 8.196, 6.053], [9.384, 1.306, 12.372], [7.151, 5.95, 8.2], [3.136, 3.356, 7.209], [6.117, 7.921, 11.312], [9.757, 3.975, 6.298], [8.457, 5.3, 12.541], [4.71, 3.02, 7.181], [4.62, 1.769, 11.476], [1.832, 4.257, 9.47], [0.182, 9.459, 6.26], [2.316, 7.725, 5.962], [6.136, 0.165, 7.929], [9.752, 8.157, 5.923], [8.655, 4.036, 7.486], [6.038, 0.501, 6.37], [1.617, 0.476, 12.26], [9.465, 2.635, 5.492], [1.407, 4.34, 11.077], [4.958, 1.707, 6.243], [1.26, 6.576, 5.543], [10.224, 6.617, 6.108], [4.698, 8.613, 10.869], [4.835, 3.186, 13.664], [5.612, 2.577, 10.286], [7.735, 9.587, 12.497], [5.891, 5.716, 7.211], [1.317, 1.88, 8.511], [0.708, 3.971, 7.015], [6.484, 0.014, 9.453], [4.835, 7.27, 15.124], [0.189, 0.71, 8.67], [9.818, 6.382, 7.679], [6.77, 1.446, 13.098], [0.458, 9.828, 7.836], [9.933, 0.17, 5.544], [6.8, 1.446, 10.13], [9.016, 1.282, 6.26], [0.751, 2.884, 11.445], [6.062, 6.858, 6.037], [0.01, 0.519, 10.24], [9.345, 1.273, 7.881], [4.539, 5.926, 8.103], [3.718, 7.604, 9.984], [2.402, 7.455, 7.572], [8.82, 7.489, 11.193], [9.585, 5.311, 5.37], [0.362, 1.294, 11.652], [3.946, 8.599, 14.793], [4.741, 8.423, 7.624], [3.792, 9.217, 12.001], [8.171, 0.563, 13.165], [5.104, 2.772, 8.726], [7.632, 8.577, 11.21], [5.697, 9.625, 5.547], [1.774, 3.389, 8.08], [0.355, 5.636, 11.28], [5.662, 4.224, 6.612], [6.301, 7.171, 14.415], [3.788, 7.325, 8.379], [7.657, 9.464, 9.848], [4.38, 4.655, 22.294], [7.88, 9.907, 22.312], [6.13, 1.99, 21.197], [7.88, 0.875, 20.92], [2.772, 7.037, 19.057], [4.548, 2.174, 16.635], [6.132, 8.613, 22.682], [4.381, 3.402, 20.709], [7.884, 8.657, 20.727], [8.382, 9.716, 17.508], [1.833, 7.651, 13.101], [6.128, 5.802, 22.727], [6.127, 0.556, 22.733], [0.704, 1.866, 16.673], [6.132, 1.978, 19.113], [4.508, 6.245, 18.461], [7.812, 0.897, 18.475], [6.806, 8.514, 17.313], [0.487, 9.545, 17.606], [4.38, 0.874, 20.912], [2.486, 9.472, 13.611], [1.207, 0.842, 18.219], [4.38, 9.909, 22.309], [0.88, 0.876, 20.913], [0.88, 4.656, 22.3], [7.762, 5.618, 18.765], [4.382, 8.654, 20.726], [4.313, 3.912, 15.487], [7.879, 4.654, 22.298], [4.973, 7.259, 16.767], [2.63, 0.559, 22.73], [9.437, 7.903, 15.4], [1.084, 9.963, 14.848], [0.482, 4.986, 17.416], [2.632, 7.245, 21.206], [9.627, 3.363, 22.673], [9.68, 1.374, 19.001], [6.179, 9.484, 15.712], [4.514, 3.043, 18.6], [1.924, 6.051, 14.326], [9.633, 8.615, 22.683], [4.601, 0.128, 16.361], [7.691, 6.594, 16.996], [8.671, 0.262, 14.631], [7.881, 6.13, 20.914], [9.629, 1.993, 21.201], [6.232, 7.273, 19.049], [9.632, 7.246, 21.208], [2.632, 5.803, 22.727], [4.08, 5.877, 14.662], [9.428, 6.8, 19.102], [2.294, 4.009, 15.112], [3.054, 10.38, 17.527], [2.631, 3.363, 22.665], [0.876, 3.403, 20.716], [9.631, 0.558, 22.734], [2.63, 1.992, 21.196], [7.88, 3.403, 20.712], [2.745, 2.066, 19.053], [9.63, 5.803, 22.728], [0.882, 6.128, 20.913], [5.752, 10.097, 18.096], [0.88, 8.653, 20.726], [9.907, 9.736, 15.829], [0.88, 9.91, 22.308], [6.131, 7.245, 21.206], [6.129, 3.361, 22.666], [0.44, 3.756, 15.986], [3.814, 4.618, 17.427], [8.898, 3.688, 15.417], [4.382, 6.128, 20.909], [2.63, 8.615, 22.68], [7.464, 3.776, 12.072], [6.418, 4.173, 15.828], [3.274, 0.448, 11.179], [0.819, 7.168, 17.903], [6.286, 9.044, 13.933], [4.319, 0.627, 14.049], [4.445, 4.383, 12.138], [1.868, 7.009, 15.986], [8.345, 6.028, 14.812], [4.275, 9.978, 19.268], [5.805, 4.755, 18.941], [2.137, 6.85, 11.443], [7.488, 1.764, 16.725], [8.226, 3.949, 17.864], [0.087, 5.332, 14.53]]}, "structure_after_r2SCAN": {"cell_angstrom": [10.5, 10.5, 28.0], "elements": "Si O O O O O Si Si Si O O Si O O O O Si O Si O O Si Si O O O Si O O Si O O Si Si O Si O Si O O Si Si Si O O O O O Si O O O O O O O O O Si O O O Si O Si O Si O O O Si O Hf Hf Hf O O O O O O O O O O O O Hf Hf Hf O O Hf Hf Hf O Hf Hf O Hf Hf O O O O O Hf O O O Hf Hf O Hf O O O Hf O Hf O O O O O O O O Hf O O O O O O Hf Hf Hf O Hf O O O O Li O Li Th Li O Li O Th Li O Li O O O", "tags": "111000101110100101011000000101000111100011001001010100101011011010010101222211222112211111121122212121211122111121112212211112222212212122211122111111111111111", "positions_angstrom": [[9.256, 5.884, 11.26], [8.864, 5.141, 9.878], [5.124, 9.933, 10.01], [1.648, 9.165, 5.644], [3.771, 7.743, 5.266], [7.476, 1.032, 5.907], [5.18, 1.719, 13.069], [8.667, 5.42, 8.32], [7.73, 3.327, 16.376], [2.652, 4.919, 11.937], [6.036, 3.926, 10.984], [5.131, 8.196, 6.053], [9.451, 1.314, 12.362], [7.151, 5.95, 8.2], [3.136, 3.356, 7.209], [6.167, 7.912, 11.268], [9.757, 3.975, 6.298], [8.472, 5.294, 12.517], [4.71, 3.02, 7.181], [4.682, 1.773, 11.439], [1.836, 4.271, 9.445], [0.182, 9.459, 6.26], [2.316, 7.725, 5.962], [6.136, 0.165, 7.929], [9.752, 8.157, 5.923], [8.655, 4.036, 7.486], [6.038, 0.501, 6.37], [1.685, 0.484, 12.217], [9.465, 2.635, 5.492], [1.441, 4.344, 11.059], [4.958, 1.707, 6.243], [1.26, 6.576, 5.543], [10.224, 6.617, 6.108], [4.745, 8.614, 10.858], [4.897, 3.214, 13.598], [5.661, 2.584, 10.268], [7.782, 9.609, 12.436], [5.891, 5.716, 7.211], [1.317, 1.88, 8.511], [0.708, 3.971, 7.015], [6.529, 0.022, 9.442], [4.907, 7.281, 15.054], [0.189, 0.71, 8.67], [9.818, 6.382, 7.679], [6.84, 1.487, 13.03], [0.458, 9.828, 7.836], [9.933, 0.17, 5.544], [6.856, 1.462, 10.087], [9.016, 1.282, 6.26], [0.797, 2.887, 11.421], [6.062, 6.858, 6.037], [0.03, 0.509, 10.234], [9.345, 1.273, 7.881], [4.539, 5.926, 8.103], [3.747, 7.612, 9.976], [2.402, 7.455, 7.572], [8.866, 7.488, 11.161], [9.585, 5.311, 5.37], [0.42, 1.295, 11.636], [4.002, 8.59, 14.71], [4.741, 8.423, 7.624], [3.832, 9.217, 11.978], [8.22, 0.579, 13.127], [5.104, 2.772, 8.726], [7.679, 8.579, 11.167], [5.697, 9.625, 5.547], [1.774, 3.389, 8.08], [0.375, 5.624, 11.266], [5.662, 4.224, 6.612], [6.372, 7.175, 14.343], [3.788, 7.325, 8.379], [7.706, 9.458, 9.794], [4.416, 4.7, 22.21], [7.916, 9.952, 22.228], [6.166, 2.036, 21.114], [7.916, 0.92, 20.836], [2.819, 7.069, 18.973], [4.606, 2.222, 16.569], [6.167, 8.658, 22.598], [4.417, 3.447, 20.625], [7.92, 8.702, 20.643], [8.44, 9.742, 17.45], [1.854, 7.653, 13.054], [6.164, 5.847, 22.643], [6.162, 0.601, 22.65], [0.721, 1.851, 16.6], [6.156, 2.008, 19.032], [4.553, 6.282, 18.39], [7.841, 0.915, 18.418], [6.874, 8.526, 17.267], [0.559, 9.566, 17.542], [4.416, 0.92, 20.828], [2.521, 9.448, 13.587], [1.237, 0.869, 18.171], [4.415, 9.954, 22.225], [0.915, 0.921, 20.829], [0.916, 4.701, 22.216], [7.796, 5.607, 18.708], [4.418, 8.7, 20.642], [4.368, 3.942, 15.43], [7.914, 4.7, 22.214], [5.045, 7.264, 16.691], [2.666, 0.604, 22.646], [9.502, 7.923, 15.395], [1.097, 9.986, 14.765], [0.482, 5.0, 17.295], [2.667, 7.29, 21.123], [9.662, 3.408, 22.589], [9.715, 1.4, 18.919], [6.232, 9.477, 15.668], [4.546, 3.079, 18.528], [1.978, 6.069, 14.307], [9.669, 8.66, 22.599], [4.7, 0.179, 16.326], [7.737, 6.594, 16.94], [8.677, 0.25, 14.596], [7.916, 6.175, 20.83], [9.665, 2.038, 21.118], [6.28, 7.292, 18.975], [9.667, 7.291, 21.124], [2.668, 5.849, 22.643], [4.136, 5.896, 14.588], [9.455, 6.827, 19.024], [2.351, 4.011, 15.044], [3.139, 10.426, 17.443], [2.667, 3.408, 22.581], [0.911, 3.448, 20.632], [9.667, 0.603, 22.65], [2.666, 2.037, 21.112], [7.915, 3.448, 20.628], [2.779, 2.095, 18.97], [9.666, 5.848, 22.644], [0.917, 6.173, 20.829], [5.832, 10.112, 18.058], [0.916, 8.699, 20.642], [9.952, 9.763, 15.795], [0.916, 9.955, 22.224], [6.166, 7.291, 21.122], [6.165, 3.406, 22.583], [0.49, 3.741, 15.898], [3.873, 4.659, 17.35], [8.957, 3.641, 15.326], [4.417, 6.173, 20.825], [2.666, 8.661, 22.596], [7.464, 3.766, 12.119], [6.491, 4.191, 15.727], [3.34, 0.452, 11.185], [0.843, 7.175, 17.861], [6.402, 9.046, 13.91], [4.405, 0.646, 14.009], [4.502, 4.436, 12.104], [1.927, 7.05, 15.933], [8.418, 6.029, 14.81], [4.323, 10.027, 19.19], [5.852, 4.779, 18.862], [2.151, 6.85, 11.417], [7.5, 1.762, 16.655], [8.267, 3.955, 17.769], [0.14, 5.333, 14.461]]}, "run_times": ["melt and quench of 2 cells with the learned potential PET-MAD, 64 runs (159 atoms): 2,558 to 6,768 s each on 4 vCPUs (AMD EPYC, Intel Xeon).", "r²SCAN relaxation, 128 runs (159 atoms): 116 to 1,027 s each on 16 vCPUs (AMD EPYC, Intel Xeon).", "HSE06 single point, 4 runs (159 atoms): 545 to 753 s each on 16 vCPUs (Intel Xeon)."]}